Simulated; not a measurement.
{"formula": "Sr6Y2Ga4O15", "space_group": "C2", "property": "point defect", "of": {"defect": "Y on Sr's site", "site": ["Sr", "2b", 0, 0.9406, 0.5]}, "method": {"name": "r²SCAN supercell at one k-point, searched from several starting structures in PBEsol, corrected for its size, and set against HSE06's band edges", "program": "VASP 6.6.1, with our DFT code for the band edges and the permittivity, and pydefect 0.10.1 for the correction"}, "notes": ["This Y has its usual valence at a charge of +1, so at −1 the last electrons may be trapped on the host's atoms beside it. Only the nearest neighbours are listed, so longer bonds may be left out. HSE06 often makes so wide a gap too narrow, by a few tenths of an eV or, in the widest, by over 2 eV, so levels may lie further from one edge or both than is given, and one just inside the true gap may be missed. The edges' error also passes into the formation energies of charged states, and of those with a shallow or localised carrier.", "The remaining notes are on the crystal's structure and ground state.", "The gap in r²SCAN is typically 20 to 30% too narrow, by our tests."], "caution": "Some of these results are doubtful; see the notes after them.", "structure": {"cell": {"a": 17.705, "b": 5.808, "c": 7.825, "beta": 90.61}, "sites": [["Sr", "2a", 0, 0, 0], ["Sr", "2b", 0, 0.9406, 0.5], ["Sr", "4c", 0.1581, 0.5839, 0.97], ["Sr", "4c", 0.1764, 0.562, 0.503], ["Y", "4c", 0.1569, 0.0553, 0.2458], ["Ga", "4c", 0.0124, 0.51, 0.2348], ["Ga", "4c", 0.1898, 0.0695, 0.7585], ["O", "2a", 0, 0.5402, 0], ["O", "4c", 0.0404, 0.2116, 0.2696], ["O", "4c", 0.0738, 0.6372, 0.6862], ["O", "4c", 0.0919, 0.718, 0.2659], ["O", "4c", 0.1356, 0.0378, 0.9558], ["O", "4c", 0.1631, 0.0563, 0.5302], ["O", "4c", 0.2331, 0.3515, 0.2222], ["O", "4c", 0.2378, 0.3517, 0.7705]], "relaxed_in": "r²SCAN", "starting_structure": "a guess, made by putting other elements into another crystal's structure, and relaxing or resizing it with learned potentials"}, "values": {"host_band_gap_eV": 5.23, "stable_charges": [1], "further_charges_may_be_stable": true, "transition_levels": [], "formation_energy_with_fermi_level_at_valence_band_top_eV": {"+1": -2.99}, "formation_energy_with_fermi_level_in_mid_gap_eV": -0.37, "growth_for_these_energies": {"favours_the_defect": "most", "chemical_potentials_from_elements_at_0_K_eV": {"Y": -4.05, "Sr": -2.29}, "in_equilibrium_with": ["solid SrGa₄ from the Materials Project", "solid Y₂O₃ from the Materials Project", "solid Sr₃Ga₄O₉ from the Materials Project"]}, "opposite_growth": {"chemical_potentials_from_elements_at_0_K_eV": {"Y": -8.15, "Sr": -4.85}, "in_equilibrium_with": ["O₂ gas at 1000 K and 1 bar", "solid Sr₄Ga₂O₇ (structure by analogy)"], "adds_to_formation_energy_eV": 1.54}}, "ground_state": {"method": "r²SCAN", "program": "our DFT code", "energy_above_hull_meV_per_atom": 0, "magnetic_order": "none"}, "notes_on_the_results": {"notes": ["Charges from +1 to −1 were calculated, in a supercell of 81 atoms whose images lie 9.7 Å apart. There, at one mean-value k-point, away from Γ, VASP relaxed 14 defect structures with PBEsol, and then, with r²SCAN, the best at each charge that the defect held. A relaxation stops, often at its first step in the second functional, once it is predicted to gain under 4 meV more in the first or 8 meV in the second, and that gain is counted. One that runs out of steps may have up to 50 meV left. The size correction (after Kumagai and Oba) uses a static permittivity of 14 to 26 by axis. Of three sites it is on the one that is lowest at a charge of +1, by 0.19 and 0.33 eV in PBEsol. Its other charges were started only there, and on another site its levels may differ. Of the four sites that Sr has, only three were calculated.", "Aligned by the mean electrostatic potential, HSE06's valence-band top lies 0.77 eV below r²SCAN's, and its conduction-band bottom 0.23 eV above r²SCAN's, whose gap is 4.23 eV with the supercell's settings. Unless it is said below, a deep level stays put while those edges move, so its depth changes by that edge's shift.", "At a charge of +1, it has 6 O at 2.23 to 2.78 Å, where Sr had 8 O at 2.50 to 2.97 Å (of which 2 O are now 3.01 to 3.25 Å away). At a charge of −1, it has 7 O at 2.24 to 2.91 Å, where Sr had 8 O at 2.50 to 2.97 Å (of which 1 O is now 3.64 Å away), and one O atom has moved 1.5 Å off its site.", "The following capture's numbers are only for information, and aren't settled, since the energy of one of its two charges isn't. At a charge of 0 the defect can capture a hole from the valence-band top, which frees 4.56 eV. The atoms then move, by 5.8 amu^½ Å in mass-weighted distance, and give 1.95 eV to phonons, so the emission peaks at 2.61 eV. Of that relaxation, 0.40 eV is the correction for the cell's size, mostly for the ions' polarisation beyond it. The motion and its forces are only those within the cell. By the forces that set off that motion, the phonons' mean energy is 46 meV, and so the Huang–Rhys factor is 43. That makes the band 0.70 eV wide at half its height in the cold, and 0.84 eV at 300 K. The two states' parabolas cross 0.87 eV up, which is the classical barrier to capture without light. Any error in HSE06's gap passes into these energies. This capture is at the level (+1/0), 4.56 eV above the valence-band top and 0.68 eV below the conduction-band bottom. That isn't among the levels above, since the state at a charge of 0 misses being stable by 0.13 eV where it comes nearest. In that state the electron traps itself. 33% of its orbital is on one Ga, with 42% in all on three O nearby. The Ga's 4 bonds to O, of 1.82 to 1.88 Å, lengthen by between 0.09 and 0.18 Å. The Ga moves 0.31 Å relative to those neighbours.", "At a charge of −1 at least one starting structure didn't settle, or rearranged the whole cell, and is left out.", "At a charge of −1, but for the move of the conduction-band bottom to HSE06's, electrons are bound hardly more deeply than in the perfect crystal, if at all, and may lie on the host. So that charge isn't counted. Whether a charge more negative than +1 is stable isn't known, since that turns on an energy that this method can't give.", "These numbers aren't settled, and are only for information. With the Fermi level at the valence-band top, the formation energy came out at 1.57 eV at a charge of 0 and 5.86 eV at −1. Counted from the valence-band top, the runs put the level (+1/−1) at 4.42 eV.", "O₂ is taken as no richer than at 1000 K and 1 bar, and all else is at 0 K. With the Fermi level less than 2.99 eV above the valence-band top its energy is below zero, so it would form until it had pushed the Fermi level back."], "on_the_method": {"known_error": "This sort of defect wasn't checked systematically, but donors' levels deeper than 0.1 eV were 0.4 eV from measured ones on average, and anion vacancies' 0.6 eV; formation energies were 0.5 eV off for Schottky and Frenkel pairs, nearly all in halides, and a like calculation of neutral oxygen vacancies was 0.8 eV off."}}, "run_times": {"this_property": ["Our DFT code, r²SCAN single point (27 atoms, 24 k-points): 29 s on 4 vCPUs (AMD EPYC).", "Our DFT code, HSE06 single point with band energies (27 atoms, 15 k-points, bands at 2 k-points): 1.8 min on 16 vCPUs (AMD EPYC).", "Our DFT code, r²SCAN single point with band energies (27 atoms, 50 k-points, bands at 4 k-points): 13 s on 16 vCPUs (AMD EPYC).", "Our DFT code, r²SCAN DFPT Γ-point phonons, permittivity and Born charges with their ground state (27 atoms, 24 k-points, further k-points of its own for the field's response): 2.1 min on 16 vCPUs (AMD EPYC).", "pydefect, finite-size charge corrections, 20 runs: 2 to 5 s each on 4 vCPUs, summing to 55 s.", "Its runs, timed or not, include those on the perfect crystal, and any on an element, but not those behind its hull of competing phases."]}}